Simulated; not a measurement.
{"formula": "Mg2Zr2GaAl", "space_group": "P-6m2", "property": "Bader charges", "method": {"name": "r²SCAN, with Bader's analysis of the density", "program": "our DFT code", "known_error": "In our tests on over 100 crystals, our DFT code's and VASP's mean charges of an element differed by 0.01 e in the median, and by about 0.3 e at most, in perchlorates, where our DFT code's match a calculation with all the electrons."}, "notes": ["A Bader charge is not an oxidation state: in a salt it's usually smaller, and in an alloy it also counts how the atoms share the space.", "Our own script averages the atoms' charges, and gives any maximum of the density on a bond between two like atoms of a non-metal or metalloid to those atoms.", "Electrons between the atoms, as in an electride, count as an atom's unless the density has a maximum there."], "structure": {"cell": {"a": 4.599, "c": 6.374}, "sites": [["Mg", "1a", 0, 0, 0], ["Mg", "1d", "1/3", "2/3", 0.5], ["Zr", "2i", "2/3", "1/3", 0.2452], ["Ga", "1b", 0, 0, 0.5], ["Al", "1c", "1/3", "2/3", 0]], "relaxed_in": "r²SCAN", "starting_structure": "a calculated one from the Open Quantum Materials Database"}, "values": {"mean_charges_e": {"Mg": 1.49, "Zr": 0.74, "Ga": -2.24, "Al": -2.21}, "mean_basin_volumes_Å3": {"Mg": 6.2, "Zr": 20.2, "Ga": 31.9, "Al": 32.2}}, "ground_state": {"method": "r²SCAN", "program": "our DFT code", "energy_above_hull_meV_per_atom": 110, "magnetic_order": "none"}, "run_times": {"this_property": ["Our DFT code, r²SCAN single point with Bader charges (6 atoms, 968 k-points): 13 s on 4 vCPUs (AMD EPYC)."]}}